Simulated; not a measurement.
{"series": "A film of a tetragonal (P4mm) perovskite-type crystal (001), 17 cation planes thick, ending in AO, at the polar bulk's lattice, between Ru-ended RuAl(001) electrodes", "what_changes": "the film", "about": "These values are gathered from the members' own records, and the series may have further members that aren't given here. A pair of members is compared in the methods that have both. The methods disagree on it if two put it in opposite orders, each by more than any stated margin, and it's otherwise too close to tell if one is within that margin. Signs are counted likewise. A percentage is null where the mean size is within the margin. Agreement between methods doesn't show that they're right.", "quantities": [{"quantity": "the electron barrier at the top electrode, with the polarisation pointing towards it, with HSE06's band edges, in eV", "methods_and_checks": ["Each is a shorted, periodic stack at 0 K, relaxed in r²SCAN+rVV10 in VASP from one domain, with interfaces that the learned potential PET-MAD proposed. The other methods are single points on that structure. The electrodes are strained onto the film, by amounts and in cells that can differ between members. An alloy is one ordered arrangement. A stack with an electrode of pure Fe, Co or Ni has collinear spin, and any other has no spin, even if it's magnetic. A barrier is the distance from the Fermi level to the film's band edge, extrapolated to its outermost cations along the straight line of the electrostatic potential at its middle's atoms, whose slope is the field. In a polar (001) fluorite that line is fitted with a tail from each face, which falls to 31% a plane, so its field is the one that the middle would have without the faces' distortions. The values with HSE06's edges are r²SCAN+rVV10's, moved by HSE06's shift of the edge in the film's bulk, so for one bulk their changes are r²SCAN+rVV10's own. These ideal interfaces miss our marks against measured ones, which are rough, oxidised and full of defects. Our 52 barriers with HSE06's edges are a mean of 0.6 eV (28%) off, counting three that we couldn't calculate as wholly wrong, and their changes between electrodes 0.47 eV (94%), with 71% of signs right. In GaN the Fermi level always came out too near the valence band, by up to 1.2 eV. In our own tests, HSE06 in the whole stack differed from its edges alone by a mean of 0.15 eV, and by up to 0.7 (25%). An electrode twice as thick moved two stacks' barriers by up to 0.07 eV (3%), and Quantum ESPRESSO matched VASP's PBEsol barriers to a mean of 0.01 eV (under 1%). Faces of nearly the same energy can have very different barriers, and the search can miss a lower one. Between HfO₂, Hf₀.₅Zr₀.₅O₂ and ZrO₂ on one electrode, beyond the usual shift between those films, 30% of the barriers differed by over 0.25 eV (14% of their mean), and the worst by 2.5 eV, which can reverse the change on switching. So such a difference may come from the face that was found, and not from the film or electrode."]}, {"quantity": "the electron barrier at the top electrode, with the polarisation pointing towards it, in eV", "methods_and_checks": ["Each is a shorted, periodic stack at 0 K, relaxed in r²SCAN+rVV10 in VASP from one domain, with interfaces that the learned potential PET-MAD proposed. The other methods are single points on that structure. The electrodes are strained onto the film, by amounts and in cells that can differ between members. An alloy is one ordered arrangement. A stack with an electrode of pure Fe, Co or Ni has collinear spin, and any other has no spin, even if it's magnetic. A barrier is the distance from the Fermi level to the film's band edge, extrapolated to its outermost cations along the straight line of the electrostatic potential at its middle's atoms, whose slope is the field. In a polar (001) fluorite that line is fitted with a tail from each face, which falls to 31% a plane, so its field is the one that the middle would have without the faces' distortions. These ideal interfaces miss our marks against measured ones, which are rough, oxidised and full of defects. Our 52 barriers with HSE06's edges are a mean of 0.6 eV (28%) off, counting three that we couldn't calculate as wholly wrong, and their changes between electrodes 0.47 eV (94%), with 71% of signs right. In GaN the Fermi level always came out too near the valence band, by up to 1.2 eV. In our own tests, HSE06 in the whole stack differed from its edges alone by a mean of 0.15 eV, and by up to 0.7 (25%). An electrode twice as thick moved two stacks' barriers by up to 0.07 eV (3%), and Quantum ESPRESSO matched VASP's PBEsol barriers to a mean of 0.01 eV (under 1%). Faces of nearly the same energy can have very different barriers, and the search can miss a lower one. Between HfO₂, Hf₀.₅Zr₀.₅O₂ and ZrO₂ on one electrode, beyond the usual shift between those films, 30% of the barriers differed by over 0.25 eV (14% of their mean), and the worst by 2.5 eV, which can reverse the change on switching. So such a difference may come from the face that was found, and not from the film or electrode."]}, {"quantity": "the electron barrier at the top electrode, with the polarisation pointing away from it, with HSE06's band edges, in eV", "methods_and_checks": ["Each is a shorted, periodic stack at 0 K, relaxed in r²SCAN+rVV10 in VASP from one domain, with interfaces that the learned potential PET-MAD proposed. The other methods are single points on that structure. The electrodes are strained onto the film, by amounts and in cells that can differ between members. An alloy is one ordered arrangement. A stack with an electrode of pure Fe, Co or Ni has collinear spin, and any other has no spin, even if it's magnetic. A barrier is the distance from the Fermi level to the film's band edge, extrapolated to its outermost cations along the straight line of the electrostatic potential at its middle's atoms, whose slope is the field. In a polar (001) fluorite that line is fitted with a tail from each face, which falls to 31% a plane, so its field is the one that the middle would have without the faces' distortions. The values with HSE06's edges are r²SCAN+rVV10's, moved by HSE06's shift of the edge in the film's bulk, so for one bulk their changes are r²SCAN+rVV10's own. These ideal interfaces miss our marks against measured ones, which are rough, oxidised and full of defects. Our 52 barriers with HSE06's edges are a mean of 0.6 eV (28%) off, counting three that we couldn't calculate as wholly wrong, and their changes between electrodes 0.47 eV (94%), with 71% of signs right. In GaN the Fermi level always came out too near the valence band, by up to 1.2 eV. In our own tests, HSE06 in the whole stack differed from its edges alone by a mean of 0.15 eV, and by up to 0.7 (25%). An electrode twice as thick moved two stacks' barriers by up to 0.07 eV (3%), and Quantum ESPRESSO matched VASP's PBEsol barriers to a mean of 0.01 eV (under 1%). Faces of nearly the same energy can have very different barriers, and the search can miss a lower one. Between HfO₂, Hf₀.₅Zr₀.₅O₂ and ZrO₂ on one electrode, beyond the usual shift between those films, 30% of the barriers differed by over 0.25 eV (14% of their mean), and the worst by 2.5 eV, which can reverse the change on switching. So such a difference may come from the face that was found, and not from the film or electrode."], "members": [{"member": "BaTiO₃", "note": "Its cell has 16 Å², with an electrode strained by up to 6%. It has doubts on the k-mesh and a barrier that electrons in the film probably pin. ", "HSE06's edges on r²SCAN+rVV10's line-up": 0.42}, {"member": "KNbO₃", "note": "Its cell has 16 Å², with an electrode strained by up to 6%. It has doubts on the k-mesh. ", "HSE06's edges on r²SCAN+rVV10's line-up": 0.32}, {"member": "PbTiO₃", "note": "Its cell has 15 Å², with an electrode strained by up to 8%. It has doubts on a band edge that may pin a lower method.", "HSE06's edges on r²SCAN+rVV10's line-up": 0.92}]}, {"quantity": "the electron barrier at the top electrode, with the polarisation pointing away from it, in eV", "methods_and_checks": ["Each is a shorted, periodic stack at 0 K, relaxed in r²SCAN+rVV10 in VASP from one domain, with interfaces that the learned potential PET-MAD proposed. The other methods are single points on that structure. The electrodes are strained onto the film, by amounts and in cells that can differ between members. An alloy is one ordered arrangement. A stack with an electrode of pure Fe, Co or Ni has collinear spin, and any other has no spin, even if it's magnetic. A barrier is the distance from the Fermi level to the film's band edge, extrapolated to its outermost cations along the straight line of the electrostatic potential at its middle's atoms, whose slope is the field. In a polar (001) fluorite that line is fitted with a tail from each face, which falls to 31% a plane, so its field is the one that the middle would have without the faces' distortions. These ideal interfaces miss our marks against measured ones, which are rough, oxidised and full of defects. Our 52 barriers with HSE06's edges are a mean of 0.6 eV (28%) off, counting three that we couldn't calculate as wholly wrong, and their changes between electrodes 0.47 eV (94%), with 71% of signs right. In GaN the Fermi level always came out too near the valence band, by up to 1.2 eV. In our own tests, HSE06 in the whole stack differed from its edges alone by a mean of 0.15 eV, and by up to 0.7 (25%). An electrode twice as thick moved two stacks' barriers by up to 0.07 eV (3%), and Quantum ESPRESSO matched VASP's PBEsol barriers to a mean of 0.01 eV (under 1%). Faces of nearly the same energy can have very different barriers, and the search can miss a lower one. Between HfO₂, Hf₀.₅Zr₀.₅O₂ and ZrO₂ on one electrode, beyond the usual shift between those films, 30% of the barriers differed by over 0.25 eV (14% of their mean), and the worst by 2.5 eV, which can reverse the change on switching. So such a difference may come from the face that was found, and not from the film or electrode."], "members": [{"member": "BaTiO₃", "note": "Its cell has 16 Å², with an electrode strained by up to 6%. It has doubts on the k-mesh and a barrier that electrons in the film probably pin. ", "PBEsol": -0.02, "RPBE": 0.01, "TASK": 0.06}, {"member": "KNbO₃", "note": "Its cell has 16 Å², with an electrode strained by up to 6%. It has doubts on the k-mesh. ", "r²SCAN+rVV10": 0.1, "LDA": 0.01, "RPBE": 0.05}, {"member": "PbTiO₃", "note": "Its cell has 15 Å², with an electrode strained by up to 8%. It has doubts on a band edge that may pin a lower method.", "PBEsol": 0.32, "LDA": 0.28, "RPBE": 0.34, "TASK": 0.51}]}, {"quantity": "the upward polarisation in the film's middle, as a share of the bulk's at the same strain, after relaxing from the upward state", "methods_and_checks": ["Each is a shorted, periodic stack at 0 K, relaxed in r²SCAN+rVV10 in VASP from one domain, with interfaces that the learned potential PET-MAD proposed. The other methods are single points on that structure. The electrodes are strained onto the film, by amounts and in cells that can differ between members. An alloy is one ordered arrangement. A stack with an electrode of pure Fe, Co or Ni has collinear spin, and any other has no spin, even if it's magnetic. The barriers' changes on switching also miss our mark. Eight are a mean of 0.7 eV (130%) from measured ones, which is worse than guessing no change. SrRuO₃'s screening length on BaTiO₃ is 2.1 and 3.4 times two measured ones. An electrode twice as thick moved two stacks' changes by 0.05 eV (14 and 10%). Faces of nearly the same energy can have very different barriers, and the search can miss a lower one. Between HfO₂, Hf₀.₅Zr₀.₅O₂ and ZrO₂ on one electrode, beyond the usual shift between those films, 30% of the barriers differed by over 0.25 eV (14% of their mean), and the worst by 2.5 eV, which can reverse the change on switching. So such a difference may come from the face that was found, and not from the film or electrode."], "members": [{"member": "BaTiO₃", "note": "Its cell has 16 Å², with an electrode strained by up to 6%. It has doubts on the k-mesh and a barrier that electrons in the film probably pin. ", "r²SCAN+rVV10": 0.91}, {"member": "KNbO₃", "note": "Its cell has 16 Å², with an electrode strained by up to 6%. It has doubts on the k-mesh. ", "r²SCAN+rVV10": 0.88}, {"member": "PbTiO₃", "note": "Its cell has 15 Å², with an electrode strained by up to 8%. It has doubts on a band edge that may pin a lower method.", "r²SCAN+rVV10": 1.04}]}, {"quantity": "the top electrode's electron barrier with the polarisation pointing away from it, less that with it pointing towards it, in eV", "methods_and_checks": ["Each is a shorted, periodic stack at 0 K, relaxed in r²SCAN+rVV10 in VASP from one domain, with interfaces that the learned potential PET-MAD proposed. The other methods are single points on that structure. The electrodes are strained onto the film, by amounts and in cells that can differ between members. An alloy is one ordered arrangement. A stack with an electrode of pure Fe, Co or Ni has collinear spin, and any other has no spin, even if it's magnetic. A barrier is the distance from the Fermi level to the film's band edge, extrapolated to its outermost cations along the straight line of the electrostatic potential at its middle's atoms, whose slope is the field. In a polar (001) fluorite that line is fitted with a tail from each face, which falls to 31% a plane, so its field is the one that the middle would have without the faces' distortions. A cubic electrode on a perovskite starts from one registry in both polarities, and otherwise each polarity has its own lowest interfaces. A change in their bonding can outweigh the imperfect screening, and reverse the sign. The barriers' changes on switching also miss our mark. Eight are a mean of 0.7 eV (130%) from measured ones, which is worse than guessing no change. SrRuO₃'s screening length on BaTiO₃ is 2.1 and 3.4 times two measured ones. An electrode twice as thick moved two stacks' changes by 0.05 eV (14 and 10%). Faces of nearly the same energy can have very different barriers, and the search can miss a lower one. Between HfO₂, Hf₀.₅Zr₀.₅O₂ and ZrO₂ on one electrode, beyond the usual shift between those films, 30% of the barriers differed by over 0.25 eV (14% of their mean), and the worst by 2.5 eV, which can reverse the change on switching. So such a difference may come from the face that was found, and not from the film or electrode."]}, {"quantity": "the top electrode's effective screening length, in Å", "methods_and_checks": ["Each is a shorted, periodic stack at 0 K, relaxed in r²SCAN+rVV10 in VASP from one domain, with interfaces that the learned potential PET-MAD proposed. The other methods are single points on that structure. The electrodes are strained onto the film, by amounts and in cells that can differ between members. An alloy is one ordered arrangement. A stack with an electrode of pure Fe, Co or Ni has collinear spin, and any other has no spin, even if it's magnetic. A barrier is the distance from the Fermi level to the film's band edge, extrapolated to its outermost cations along the straight line of the electrostatic potential at its middle's atoms, whose slope is the field. In a polar (001) fluorite that line is fitted with a tail from each face, which falls to 31% a plane, so its field is the one that the middle would have without the faces' distortions. The effective screening length is ε₀ times the barrier's change on switching, over the displacement field's. A cubic electrode on a perovskite starts from one registry in both polarities, and otherwise each polarity has its own lowest interfaces. A change in their bonding can outweigh the imperfect screening, and reverse the sign. The barriers' changes on switching also miss our mark. Eight are a mean of 0.7 eV (130%) from measured ones, which is worse than guessing no change. SrRuO₃'s screening length on BaTiO₃ is 2.1 and 3.4 times two measured ones. An electrode twice as thick moved two stacks' changes by 0.05 eV (14 and 10%). Faces of nearly the same energy can have very different barriers, and the search can miss a lower one. Between HfO₂, Hf₀.₅Zr₀.₅O₂ and ZrO₂ on one electrode, beyond the usual shift between those films, 30% of the barriers differed by over 0.25 eV (14% of their mean), and the worst by 2.5 eV, which can reverse the change on switching. So such a difference may come from the face that was found, and not from the film or electrode."]}, {"quantity": "the field along the polarisation, in MV/cm", "methods_and_checks": ["Each is a shorted, periodic stack at 0 K, relaxed in r²SCAN+rVV10 in VASP from one domain, with interfaces that the learned potential PET-MAD proposed. The other methods are single points on that structure. The electrodes are strained onto the film, by amounts and in cells that can differ between members. An alloy is one ordered arrangement. A stack with an electrode of pure Fe, Co or Ni has collinear spin, and any other has no spin, even if it's magnetic. A barrier is the distance from the Fermi level to the film's band edge, extrapolated to its outermost cations along the straight line of the electrostatic potential at its middle's atoms, whose slope is the field. In a polar (001) fluorite that line is fitted with a tail from each face, which falls to 31% a plane, so its field is the one that the middle would have without the faces' distortions. A cubic electrode on a perovskite starts from one registry in both polarities, and otherwise each polarity has its own lowest interfaces. A change in their bonding can outweigh the imperfect screening, and reverse the sign. The barriers' changes on switching also miss our mark. Eight are a mean of 0.7 eV (130%) from measured ones, which is worse than guessing no change. SrRuO₃'s screening length on BaTiO₃ is 2.1 and 3.4 times two measured ones. An electrode twice as thick moved two stacks' changes by 0.05 eV (14 and 10%). Faces of nearly the same energy can have very different barriers, and the search can miss a lower one. Between HfO₂, Hf₀.₅Zr₀.₅O₂ and ZrO₂ on one electrode, beyond the usual shift between those films, 30% of the barriers differed by over 0.25 eV (14% of their mean), and the worst by 2.5 eV, which can reverse the change on switching. So such a difference may come from the face that was found, and not from the film or electrode."]}]}